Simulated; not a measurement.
{"step": "cyclo[C(CH2)CCCCHCH]* + O* → cyclo[C(CH)CCCCHCH]* + OH*", "face": "Ru(10-15)", "about": "Part of a network of reactions for the thermal atomic layer deposition of Ru on itself. The slab was cut from the crystal at rev-vdW-DF2's lattice (a = 2.711, c = 4.276 Å), and is 7.2 Å thick, with its lowest 50% of atoms held. It has narrow (0001) terraces, between steps of both close-packed sorts. In rev-vdW-DF2's tests of this slab with Cl, CO and an adatom, a finer k-mesh than the energies' moved an energy of adsorption by up to 0.01 eV (0.6%), a wider cell (where the site was the same) by 0.01 eV (0.6%), and more held layers by 0.13 eV (7.0%), where the percentages are of those energies' mean size.", "method": "Plane-wave PAW DFT in our DFT code. rev-vdW-DF2 made the structures and vibrations, from starts that learned potentials proposed, and r²SCAN+rVV10, optB88-vdW and RPBE are single points on those structures. optB88-vdW is close kin to rev-vdW-DF2, so their agreement shows little, and RPBE has no dispersion, so it binds large fragments too weakly. A star marks what is adsorbed. Each fragment is alone in its cell on a clean face, where a film that grows is crowded and rough. Energies are electronic, with no zero-point energy unless they say so. The slab is Ru80, with its lowest 40 atoms held, in a cell of 1.35 nm² by 22.5 Å, with a dipole correction. Its k-mesh is 2×2 shifted for structures and 3×3 for energies, which are extrapolated from a Gaussian smearing of 0.2 eV. Each energy had a search for lower electronic states. rev-vdW-DF2's also tested for a magnet, and the other methods have spin only where it found one. Wavenumbers are with the slab held still, so by the reduced mass the stretch of a bond to one of its atoms is too low, by up to about half where that atom is much the lighter. Reactants and products are each at their lowest found, and apart, from runs that aren't among those timed here. Atoms count as bonded within 1.22 times the sum of their covalent radii plus 0.1 Å, and hollows of different stacking aren't told apart.", "search": "The learned potential PET-MAD began 18 scans and 40 guesses with the bonds half made, and refined the lowest, which it also tried at 24 other places. Another learned potential climbed from 32 copies of the lowest tops. DFT tried 4 of the lowest paths, and a lower one may exist. Moves between sites and conformers are taken to be faster than the step. One calculator jumped between all these structures, which is the likely cause of any warning on its trajectory's energy.", "known_errors": ["Against 15 barriers of small molecules on Ru, Rh, Ir and NiAl, derived from measurements (three are those of functionals that match molecular beams, one of them RPBE), the mean absolute error was 0.41 eV (46% of the mean size) in rev-vdW-DF2, 0.50 (55%) in r²SCAN+rVV10, 0.35 (39%) in optB88-vdW and 0.16 (18%) in RPBE. On average rev-vdW-DF2 put the 7 from the gas 0.56 eV (77%) too low, the 5 splittings on the surface 0.29 eV (31%) too low and the 3 recombinations 0.28 eV (22%) too high. In rev-vdW-DF2, 29 differences between them of over 0.2 eV (0.87 on average) were 58% off, and 86% had the right sign. So rev-vdW-DF2 missed our pass mark (0.2 eV and 25%, with differences under 50% off and 85% right in sign). RPBE met it. Trends between faces are barely tested. No measured case had a halogen, a precursor or a large ligand, or was on Mo or a silicide.", "A random 162 steps were searched again on PET-MAD alone, about three times as hard and from another seed. In rev-vdW-DF2 its top was over 0.1 eV lower (about 14% of a typical barrier) in 24, and that much higher in 11. Only 10 of the lower ones were converged saddles that lead to the products, and those were at most 0.5 eV lower.", "As a test of the program alone, VASP made r²SCAN+rVV10 single points on the same structures for 1099 steps of smaller fragments without spin. Its barriers differed from our DFT code's by a mean 0.004 eV (0.6% of their mean size), and by at most 0.03."], "outcome": "The top is a saddle that was converged on DFT's forces, with a negative curvature along its mode. DFT relaxations from its two sides gave the structures before and after it. Those could stop at 0.05 eV/Å, so either may be a shelf and no true minimum.", "top_above_the_reactants_eV": {"rev-vdW-DF2": 1.54, "r²SCAN+rVV10": 1.61, "optB88-vdW": 1.54, "RPBE": 1.61, "range": "0.07 eV, 4% of their mean size (0.07 eV without RPBE)"}, "reaction_energy_eV": {"rev-vdW-DF2": 0.47, "r²SCAN+rVV10": 0.48, "optB88-vdW": 0.54, "RPBE": 0.55, "range": "0.08 eV, 16% of their mean size (0.07 eV without RPBE)", "signs": "agree"}, "rates": {"about": "By transition-state theory, at kT/h over the highest in free energy of the top and the two sides, with no tunnelling, diffusion or count of equivalent paths. Where two fragments meet, a constant is per site, and is to be multiplied by both coverages. The adsorbate's atoms vibrate harmonically on a rigid slab, with imaginary modes and those under 50 cm⁻¹ raised to that, which understates the entropy of what is loosely bound.", "°C": [200, 300, 400], "forward": {"rev-vdW-DF2_zero_point_change_to_the_top_eV": -0.13, "rev-vdW-DF2_prefactor_over_the_top_at_300_°C_per_s": "1.2e+13", "log10_rate_constant_per_s": {"rev-vdW-DF2": [-2.0, 0.7, 2.6], "r²SCAN+rVV10": [-2.7, 0.1, 2.0], "optB88-vdW": [-1.9, 0.7, 2.6], "RPBE": [-2.7, 0.1, 2.1], "range": [0.8, 0.6, 0.6], "range_without_RPBE": [0.8, 0.6, 0.6]}}, "backward": {"rev-vdW-DF2_zero_point_change_to_the_top_eV": -0.1, "rev-vdW-DF2_prefactor_over_the_top_at_300_°C_per_s": "5.6e+12", "log10_rate_constant_per_s": {"rev-vdW-DF2": [2.4, 4.2, 5.5], "r²SCAN+rVV10": [1.7, 3.6, 5.0], "optB88-vdW": [3.2, 4.8, 6.0], "RPBE": [2.5, 4.3, 5.5], "range": [1.5, 1.2, 1.0], "range_without_RPBE": [1.5, 1.2, 1.0]}}}, "in_rev-vdW-DF2": {"apart": {"cyclo[C(CH2)CCCCHCH]*": "C to 1 Ru (×4); C to 2 Ru (×3)", "O*": "O to 2 Ru", "cyclo[C(CH)CCCCHCH]*": "C to 2 Ru (×4); C to 1 Ru (×3)", "OH*": "O to 2 Ru"}, "along_the_path": {"before": {"eV_against_the_top_on_the_structures_mesh": -1.24, "parting_C1–H3_Å": 1.1, "forming_H3–O12_Å": 2.39, "bonded": "C to 1 Ru (×3); C to 2 Ru (×2); C to 3 Ru; O to 2 Ru"}, "top": {"eV_against_the_top_on_the_structures_mesh": 0.0, "parting_C1–H3_Å": 1.47, "forming_H3–O12_Å": 1.19, "bonded": "C to 1 Ru (×2); C to 2 Ru (×3); O to 2 Ru"}, "after": {"eV_against_the_top_on_the_structures_mesh": -0.4, "parting_C1–H3_Å": 2.71, "forming_H3–O12_Å": 0.98, "bonded": "C to 1 Ru (×2); C to 2 Ru (×3); O to 2 Ru"}}, "at_the_top": {"bonds_to_the_slab_Å": {"C1–Ru(s)": [2.13], "C5–Ru(s)": [2.02, 2.25], "C6–Ru(s)": [2.08, 2.34], "C7–Ru(s)": [2.01, 2.19], "C8–Ru(s)": [2.33], "O12–Ru(s)": [2.01, 2.03]}, "own_bonds_Å": {"C1–C4": 1.41, "C4–C5": 1.46, "C5–C6": 1.41, "C6–C7": 1.44, "C7–C8": 1.44, "C4–C10": 1.43, "C8–C10": 1.42, "H3–O12": 1.19}, "bader_charge_e": -1.7, "bader_charges_e": {"C1": -0.33, "C4": 0.01, "C5": -0.29, "C6": -0.27, "C7": -0.32, "C8": -0.09, "C10": -0.05, "O12": -0.94}, "work_function_eV": {"clean": 4.87, "with_it": 4.77}, "d_band_centre_of_the_bonded_atoms_when_clean_eV": -1.44, "largest_move_of_a_slab_atom_Å": 0.16, "wavenumbers_cm-1": "1451i 103 166 193 237 291 295 313 352 393 424 505 516 533 589 637 647 742 781 815 872 955 975 1024 1088 1119 1189 1198 1262 1313 1319 1378 1405 2986 3060 3075", "structure_Å": "C1 0.00 0.00 1.30; H2 0.13 0.94 1.86; H3 -1.40 -0.36 1.57; C4 1.03 -0.96 1.43; C5 0.96 -2.11 0.53; C6 2.09 -2.91 0.31; C7 3.27 -2.79 1.11; C8 3.32 -1.71 2.06; H9 4.17 -1.61 2.74; C10 2.24 -0.80 2.17; H11 2.33 0.06 2.84; O12 -2.58 -0.50 1.51; Ru(s) -0.62 -0.22 -0.72; Ru(s) 1.73 -1.42 -1.47; Ru(s) -0.42 -2.94 -0.69; Ru(s) 2.06 -4.11 -1.40; Ru(s) 4.44 -3.87 -0.11; Ru(s) 4.09 -1.13 -0.06; Ru(s) -2.90 0.88 0.05; Ru(s) -2.62 -1.89 0.06"}}, "run_times": ["a search for a fragment's poses with the learned potential PET-MAD (91 atoms): 926 s on 16 vCPUs (AMD EPYC).", "a search for a step's saddles with the learned potential PET-MAD (92 atoms): 1,879 s on 16 vCPUs (Intel Xeon).", "rev-vdW-DF2 search for a saddle and its ends in our DFT code, with the learned potential PET-MAD choosing the steps, 2 runs (92 atoms): 593 to 1,133 s each on 16 vCPUs (AMD EPYC).", "rev-vdW-DF2 relaxation of a slab in our DFT code (80 atoms): 45 s on 16 vCPUs (AMD EPYC).", "rev-vdW-DF2 single point on a slab in our DFT code, with a search for lower electronic states, 3 runs (80 to 92 atoms): 29 to 718 s each on 16 vCPUs (AMD EPYC, Intel Xeon).", "r²SCAN+rVV10 single point on a slab in our DFT code, with a search for lower electronic states, 2 runs (80 to 92 atoms): 156 to 188 s each on 16 vCPUs (AMD EPYC).", "optB88-vdW single point on a slab in our DFT code, with a search for lower electronic states, 2 runs (80 to 92 atoms): 54 to 85 s each on 16 vCPUs (AMD EPYC, Intel Xeon).", "RPBE single point on a slab in our DFT code, with a search for lower electronic states, 2 runs (80 to 92 atoms): 37 to 87 s each on 16 vCPUs (AMD EPYC, Intel Xeon).", "searches for saddles and their ends with a learned potential, and not DFT (92 atoms): 23 s on one shared H100.", "rev-vdW-DF2 force constants of an adsorbate by finite differences in our DFT code, 2 runs (92 atoms): 1,599 to 2,319 s each on 16 vCPUs (Intel Xeon)."]}